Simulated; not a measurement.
{"formula": "Pr4NdN5", "space_group": "I4", "property": "band gap", "method": {"name": "HSE06, without phonons or spin–orbit coupling", "program": "our DFT code", "known_error": "In our tests on six semiconductors with 4f electrons in the core, HSE06's gap was narrower than the measured one, mostly an edge of absorption, by 0.35 eV on average and by up to 0.6."}, "notes": ["Real 4f levels can lie within the gap, and absorb light below it.", "Coordinates of k are in the reciprocal axes of the conventional cell.", "The remaining notes are on the crystal's structure and ground state.", "Pr and Nd are calculated as trivalent, with their 4f electrons held in the core, so those moments and levels are left out. Their PAW files are pslibrary's, regenerated with an added f projector that was set by agreement with VASP."], "structure": {"cell": {"a": 8.205, "c": 5.24}, "sites": [["Pr", "8c", 0.1002, 0.2997, 0], ["Nd", "2a", 0, 0, 0.499], ["N", "2a", 0, 0, 0.0236], ["N", "8c", 0.0994, 0.2983, 0.5198]], "relaxed_in": "r²SCAN", "starting_structure": "a calculated one from the Alexandria database"}, "values": {"band_gap_eV": 0.65, "gap_type": "direct", "valence_top_at": "zone-boundary point k = (1, 0, 0)", "conduction_bottom_at": "zone-boundary point k = (1, 0, 0)", "least_direct_gap_eV": 0.65}, "ground_state": {"method": "r²SCAN", "program": "our DFT code", "energy_above_hull_meV_per_atom": 0, "band_gap_eV": 0.18, "magnetic_order_without_4f_moments": "none"}, "notes_on_the_results": {"notes": ["The valence bands are as high at Γ, to within 0.01 eV."]}, "run_times": {"this_property": ["Our DFT code, HSE06 single point with band energies, 2 runs (10 atoms, 5×5×5 k-mesh): 3.8 min (bands at 3 k-points) and 7.0 min (bands at 6 k-points) on 16 vCPUs (Intel Xeon)."]}}